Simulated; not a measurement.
{"formula": "Nb2GaAl", "space_group": "P2_1/m", "property": "plasma frequency and Fermi velocity", "method": {"name": "r²SCAN", "program": "The DFT code and BoltzTraP2 26.3.1", "known_error": "In our tests on 28 metals, its plasma frequencies missed the measured ones by 13% in the median and were mostly too high, most of all in the magnets Fe and FeSn, at 1.7 and 2.6 times the measured."}, "notes": ["BoltzTraP2 interpolated the bands from 8680 irreducible k-points. The sums over the Fermi surface are at 300 K, without spin–orbit coupling. The plasma frequency is Drude's, unscreened. All electrons are taken to have one mean free path λ, which isn't calculated. Correlations that make electrons heavier are left out."], "structure": {"cell": {"a": 5.305, "b": 3.791, "c": 7.008, "beta": 109.23}, "sites": [["Nb", "2e", 0.1855, 0.25, 0.4209], ["Nb", "2e", 0.1845, 0.25, 0.9216], ["Ga", "2e", 0.6554, 0.25, 0.7894], ["Al", "2e", 0.6537, 0.25, 0.2877]], "relaxed_in": "r²SCAN", "starting_structure": "a calculated one from the Alexandria database"}, "values": {"plasma_frequency_eV": 3.2, "rms_fermi_velocity_1e5_m_per_s": 5.02, "resistivity_times_mean_free_path_1e-16_ohm_m2": 25.9, "lowest_plasma_frequency_eV": 2.94, "highest_plasma_frequency_eV": 3.38, "resistivity_times_mean_free_path_along_best_axis_1e-16_ohm_m2": 24.5, "resistivity_times_mean_free_path_along_worst_axis_1e-16_ohm_m2": 27.8}, "ground_state": {"method": "r²SCAN", "program": "dft", "energy_above_hull_meV_per_atom": 80, "magnetic_order": "none"}, "notes_on_the_results": {"notes": ["The plasma frequency is 3.38 eV along b, 3.26 at 9° from the normal to the bc plane and 2.94 at 9° from c, with a root mean square of 3.20. On their own k-mesh, these sums have 0.26 states per eV and atom at the Fermi level.", "The resistivity times λ is 24.5 × 10⁻¹⁶ Ω m² along b, 25.7 at 8° from a and 27.8 at 8° from the normal to the ab plane, with a harmonic mean of 25.9."]}, "run_times": {"this_property": ["r²SCAN single point with band energies, 13 runs (8 atoms, 336 k-points): from 7 s (bands at 320 k-points) to 39 s (bands at 2,170 k-points) on 16 vCPUs, summing to 4.0 min.", "BoltzTraP2, band interpolation and Boltzmann transport, 4 runs (8 atoms, 6 bands): from 4 s (160 irreducible k-points) to 54 s (3,100 irreducible k-points) on 4 vCPUs (AMD EPYC), summing to 70 s.", "BoltzTraP2, band interpolation and Boltzmann transport (8 atoms, 6 bands, 8,680 irreducible k-points): 3.1 min on 32 vCPUs (AMD EPYC).", "Together these used 2.8 vCPU-hours."]}}